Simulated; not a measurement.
{"formula": "La2O3", "space_group": "P-3m1", "property": "surface energy and band edges", "of": {"face": "(0 1 -1 1)", "termination": "O, with La at 0.67 Å beneath it as cut"}, "method": {"name": "r²SCAN on a slab, with HSE06 for the band edges that are marked so", "program": "dft", "known_error": "In our tests on ten faces, ionisation energies were on average 0.4 eV off in HSE06 and 0.8 in r²SCAN, and up to 1.1 and 1.7 too low (MgO), and seven faces' affinities 0.3 and 0.4 eV off on average, and up to 0.9 and 1.2; the surface energy is untested."}, "notes": ["The band edges are the crystal's own, and leave out the face's states in the gap.", "The cut breaks 14.5 La–O (2.37 to 2.73 Å) bonds per nm², for the two new faces together.", "The slab is bare and stoichiometric. A learned potential (PET-OMat) chose its cut and starting positions, from which r²SCAN relaxed it, with its middle held. A reconstruction may have been missed.", "The remaining notes are on the crystal's structure and ground state.", "The gap in r²SCAN is typically 20 to 30% too narrow, by our tests."], "caution": "The crystal's structure or ground state is in some doubt; see the notes after the results.", "structure": {"cell": {"a": 3.935, "c": 6.126}, "sites": [["La", "2d", "1/3", "2/3", 0.2461], ["O", "1a", 0, 0, 0], ["O", "2d", "1/3", "2/3", 0.6461]], "relaxed_in": "r²SCAN", "starting_structure": "a calculated one from the Alexandria database", "slab": {"atoms": 35, "thickness_A": 20.8, "surface_cell": {"a": 3.94, "b": 7.28, "gamma": 105.7}}}, "values": {"surface_energy_J_per_m2": 0.76, "ionisation_energy_eV": 5.26, "electron_affinity_eV": 1.03, "ionisation_energy_hse06_eV": 5.91, "electron_affinity_hse06_eV": 0.62, "gap_at_face_eV": 3.99, "filled_surface_states_above_valence_top_eV": 0.24, "tensile_surface_stress_averaged_over_directions_N_per_m": 1.4, "outer_atoms_move_out_from_slab_middle_A": {"O": -0.09}}, "measured": ["Measured on La2O3 (P-3m1): electron affinity 1.9 eV."], "ground_state": {"method": "r²SCAN", "program": "dft", "energy_above_hull_meV_per_atom": 0, "magnetic_order": "none"}, "notes_on_the_results": {"notes": ["The remaining notes are on the crystal's structure and ground state.", "The crystal's relaxation moved far from the starting structure.", "The crystal's relaxation began in space group C2/m with 15 atoms in the primitive cell, and ended within 0.03 Å of the higher symmetry of space group P-3m1."]}, "run_times": {"this_property": ["The learned potential PET-OMat, first guess at the structure, which DFT may not use (5 atoms): 12 s on 4 vCPUs (AMD EPYC).", "The learned potential PET-OMat, screening and relaxations of candidate slabs, 3 runs (at most 128 atoms): from 25 s (1 face) to 2.7 min (12 faces) on 16 vCPUs (AMD EPYC), summing to 4.3 min.", "r²SCAN relaxation in a fixed cell, 5 runs (cell with vacuum): from 6 s (20 atoms, 25 k-points, 2 steps) to 63 s (70 atoms, 10 k-points, 8 steps) on 16 vCPUs (AMD EPYC), summing to 2.4 min.", "r²SCAN relaxation in a fixed cell (15 atoms, 25 k-points, cell with vacuum, 4 steps): 14 s on 4 vCPUs (AMD EPYC).", "r²SCAN single point, 9 runs: from 6 s (5 atoms, 144 k-points) to 38 s (50 atoms, 4 k-points, cell with vacuum) on 4 vCPUs (AMD EPYC), summing to 2.6 min.", "r²SCAN single point, 3 runs (cell with vacuum): from 17 s (35 atoms, 18 k-points) to 30 s (70 atoms, 12 k-points) on 16 vCPUs (AMD EPYC), summing to 76 s.", "r²SCAN single point with band energies, 3 runs (cell with vacuum): from 9 s (20 atoms, 36 k-points, bands at 16 k-points) to 71 s (70 atoms, 12 k-points, bands at 21 k-points) on 16 vCPUs (AMD EPYC), summing to 2.0 min.", "r²SCAN single point with band energies, 2 runs (5 atoms, bands at 1 k-point): 4 s (75 k-points) and 4 s (108 k-points) on 4 vCPUs (AMD EPYC).", "HSE06 single point with band energies (5 atoms, 75 k-points, bands at 5 k-points): 8 s on 16 vCPUs (AMD EPYC).", "HSE06 single point, 3 runs (cell with vacuum): from 12 s (15 atoms, 16 k-points) to 50 s (50 atoms, 4 k-points) on 16 vCPUs (AMD EPYC), summing to 92 s.", "Together these used 3.3 vCPU-hours.", "These runs were for 3 cuts of its faces together."]}}